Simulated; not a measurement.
{"formula": "Si2BAs", "space_group": "I-42d", "property": "quasiparticle band gap", "method": {"name": "G₀W₀ from HSE06, without phonons or spin–orbit coupling, but for the values that name the coupling", "program": "dft", "known_error": "In our tests on six crystals whose gaps in r²SCAN are too narrow to start from, G₀W₀ from HSE06 without spin–orbit coupling was 0.1 to 0.5 eV wider than the measured gap."}, "notes": ["For the gap with spin–orbit coupling, each band edge is moved as the coupling moves it in r²SCAN.", "The DFT code gives the quasiparticle levels, and our own scripts extrapolate them in plane waves and k-points and interpolate them onto a denser mesh of k-points.", "Coordinates of k are in the reciprocal axes of the conventional cell."], "caution": "Some of these results are doubtful; see the notes after them.", "structure": {"cell": {"a": 5.085, "c": 10.043}, "sites": [["Si", "8d", 0.188, 0.25, 0.125], ["B", "4a", 0, 0, 0], ["As", "4b", 0, 0, 0.5]], "relaxed_in": "r²SCAN", "starting_structure": "a calculated one from the Alexandria database"}, "values": {"band_gap_eV": 0.9, "gap_type": "direct, or nearly so", "valence_top_at": "Γ", "conduction_bottom_at": "Γ", "least_direct_gap_eV": 0.9, "numerical_error_eV": 0.06, "quasiparticle_weight_at_valence_top": 0.8, "quasiparticle_weight_at_conduction_bottom": 0.81, "gap_between_the_same_states_in_HSE06_eV": 0.63, "gap_between_the_same_states_with_bare_exchange_eV": 5.3, "band_gap_with_spin_orbit_eV": 0.86, "least_direct_gap_with_spin_orbit_eV": 0.86}, "ground_state": {"method": "r²SCAN", "program": "dft", "energy_above_hull_meV_per_atom": 20, "band_gap_eV": 0.27, "magnetic_order": "none"}, "notes_on_the_results": {"notes": ["Those differ slightly, which adds to the error of any difference between the runs, and can by itself fail a check.", "Other k-points, in another valley or along a flat band, lie so near an edge in energy that whether the gap is direct is too close to tell. Taken at face value, the conduction band is 0.05 eV higher at a point near k = (0, 0, 0.89) than at Γ.", "On 128 k-points, with the screening and the empty bands cut off at 100 eV, G₀W₀'s gap is an unconverged 0.71 eV. Extrapolating the mesh, from 32 and 128 points, changes that by 0.00 eV. Extrapolating the basis, by runs with harder PAW files and cutoffs of up to 260 eV on a coarser mesh, and by a remainder that is fitted to higher cutoffs in small cells, changes it by +0.19 eV. The numerical error is about ±0.06 eV, mostly from the basis.", "With the coupling, r²SCAN's least direct gap is 0.22 eV. Its bands are taken not to be inverted, since the states on the gap's two sides don't exchange their weights on the elements."]}, "run_times": {"this_property": ["G₀W₀@HSE06 quasiparticle energies with their ground state, 2 runs (8 atoms, 321 bands, 100 eV screening cutoff): 15 s (2×2×2 k-mesh) and 41 s (32 k-points) on 4 vCPUs (AMD EPYC).", "G₀W₀@HSE06 quasiparticle energies with their ground state (8 atoms, 128 k-points, 321 bands, 100 eV screening cutoff): 44 s on 16 vCPUs (AMD EPYC).", "G₀W₀@HSE06 quasiparticle energies with their ground state, 3 runs (8 atoms, 2×2×2 k-mesh): from 60 s (343 bands, 105 eV screening cutoff) to 5.3 min (1,262 bands, 260 eV screening cutoff) on 16 vCPUs (AMD EPYC), summing to 8.2 min.", "r²SCAN single point with band energies, 2 runs (8 atoms): 7 s (128 k-points, bands at 7 k-points) and 9 s (200 k-points, bands at 11 k-points) on 4 vCPUs (AMD EPYC).", "r²SCAN+SOC single point with band energies (8 atoms, 128 k-points, with a search for the band edges over many further k-points): 10 s on 16 vCPUs (AMD EPYC).", "r²SCAN+SOC single point with band energies (8 atoms, 128 k-points, bands at 7 k-points): 15 s on 4 vCPUs (AMD EPYC).", "Together these used 2.5 vCPU-hours."]}}